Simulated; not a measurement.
{"material": "amorphous Al₂Hf₂O₇ on InGaAs₂", "family": "amorphous insulators on silicon, germanium and other cubic channels", "design": {"channel": "InGaAs2", "host": "Al", "guest": "Hf", "share": 0.5, "nitrogen": 0}, "what": "one periodic stack of amorphous Al₂Hf₂O₇ and InGaAs₂(001), with two interfaces", "formula": "Al28Ga24Hf28In24As40O110", "method": "A stack is periodic, with two abrupt interfaces on InGaAs₂(001), and has no native oxide, interlayer, hydrogen or fixed charge. Both of the channel's faces end in Ga and In. The insulator has just enough extra anions to take the electrons of the faces' cut bonds. The channel is an unstrained, ordered cell of eight atoms, and not a random alloy. The insulator was melted and quenched between the faces by the learned potential PET-MAD, with every mass set to 25 u, under restraints that keep the channel whole, its back bonds free of anions, the anions apart and the film unpolarised. Then r²SCAN relaxed it for up to about eight steps at one k-point, with the channel's inner planes held, and lined up the two sides by the potentials at their atoms. The insulator's edges are medians over 6 cells of the glass alone, which PET-MAD quenched and r²SCAN relaxed. They are from PBE0 with 1/ε∞ of exact exchange, in one snapshot of PET-MAD's zero-point and 300 K vibrations. The channel's edges are HSE06's at r²SCAN's lattice, with the valence edge raised as spin–orbit coupling raises r²SCAN's. The code is our DFT code, but for the channel's lattice and spin–orbit shift and the glass's ε∞, which are VASP's.", "check_against_measurements": {"summary": "This method failed its check, against internal photoemission from one group on 12 channels and photoemission from seven groups on silicon. Between channels, a change in the insulator's conduction edge over the channel's valence edge was 0.68 eV off (root mean square), where 0.5 was allowed and predicting no change gives 0.70. A change of insulator was 0.69 eV off for electrons, against 0.64, and 0.87 for holes, against 0.92. Without silica, both were about twice as far off as predicting no change. Against internal photoemission, the conduction edges of insulators other than silica lay 0.5 eV too low on silicon, on average, and 0.5 eV too high on germanium. Barriers for holes were 0.7 eV too high on average, and Al₂O₃'s and HfO₂'s on silicon 0.9 to 2.3 eV too high. Nine of the alloy channels weren't compared, SiGe among them. The channel's gap, which the barrier for electrons subtracts, is unchecked, as are the density, the permittivity and the bonds.", "properties": {}}, "caveats": ["The potential feels no long-range field, and it sets where the ions near the interface end up, and so the interface's dipole. Melting eight pairs again in r²SCAN moved their mean barriers by up to 0.7 eV, and the standard errors leave that out.", "A stack has a gap if r²SCAN gives it over 0.3 eV at its one k-point. The others are averaged in, and the mean is unsound if they are the majority.", "By our own rule, a cell is partly crystallised if its cations' strongest Bragg peak is over half a perfect crystal's. Glassy ones have 0.15 to 0.4 of it, and some lie between.", "The hybrid's gaps of these glasses can miss those of real films by about 2 eV either way. Silica's is 9.9 eV against a measured 8.9 (Afanas'ev and Stesmans, 2000)."], "against_photoemission": "This very pair wasn't compared. In the check's Al₂O₃ on InGaAs₂, the insulator's conduction edge over the channel's valence edge is 0.27 eV below one group's measured value, and the barrier for holes is 1.33 eV above what follows from that group's gap of the insulator. In the check's HfO₂ on InGaAs₂, the insulator's conduction edge over the channel's valence edge is within 0.1 eV of one group's measured value, and the barrier for holes is 0.55 eV above what follows from that group's gap of the insulator. This design may miss by another amount.", "this_stack": {"electron_barrier_ev": 3.053, "hole_barrier_ev": 3.069, "r2scan_gap_at_one_k_point_ev": 1.413}, "mean_of_all_stacks": {"electron_barrier_ev": 3.043, "hole_barrier_ev": 3.079, "percent_with_a_gap": 100.0}, "partly_crystallised": false, "strongest_bragg_peak_of_the_cations": 0.149, "mean_atom_of_the_channel_faces": {"bonds_to_insulator_anions": 2.375, "bonds_to_insulator_cations": 0.25, "bonds_along_the_face": 0.0, "share_with_under_four_bonds": 0.062}, "largest_force_left_ev_angstrom": 0.38, "quench_ps": 13.8, "structure_from_learned_potential": {"lattice_angstrom": [[11.782, 0.0, 0.0], [0.0, 11.782, 0.0], [0.0, 0.0, 31.42]], "sites_fractional": [["Ga", 0.9932, 0.005, 0.4583], ["In", 0.2444, 0.1961, 0.4671], ["Ga", 0.9911, 0.4517, 0.4751], ["In", 0.2772, 0.7936, 0.4775], ["Ga", 0.5256, 0.0146, 0.4564], ["In", 0.7427, 0.2595, 0.4806], ["Ga", 0.5029, 0.5249, 0.4529], ["In", 0.7697, 0.7345, 0.4948], ["As", 0.1266, 0.3601, 0.426], ["As", 0.3954, 0.1263, 0.4139], ["As", 0.1228, 0.8729, 0.4215], ["As", 0.3743, 0.6502, 0.4198], ["As", 0.6194, 0.3761, 0.4216], ["As", 0.8686, 0.1381, 0.423], ["As", 0.646, 0.8653, 0.4248], ["As", 0.8872, 0.6138, 0.4331], ["Ga", 0.0002, 0.2517, 0.3762], ["In", 0.2504, 0.9982, 0.3728], ["Ga", 0.9996, 0.7418, 0.3789], ["In", 0.2491, 0.4999, 0.3764], ["Ga", 0.5056, 0.2589, 0.3721], ["In", 0.7512, 0.0002, 0.3743], ["Ga", 0.5119, 0.7626, 0.3756], ["In", 0.7578, 0.5072, 0.3764], ["As", 0.1151, 0.125, 0.3281], ["As", 0.385, 0.375, 0.3281], ["As", 0.1151, 0.625, 0.3281], ["As", 0.385, 0.875, 0.3281], ["As", 0.6151, 0.125, 0.3281], ["As", 0.885, 0.375, 0.3281], ["As", 0.6151, 0.625, 0.3281], ["As", 0.885, 0.875, 0.3281], ["Ga", 0.0, 0.0, 0.2812], ["In", 0.25, 0.25, 0.2812], ["Ga", 0.0, 0.5, 0.2812], ["In", 0.25, 0.75, 0.2812], ["Ga", 0.5, 0.0, 0.2812], ["In", 0.75, 0.25, 0.2812], ["Ga", 0.5, 0.5, 0.2812], ["In", 0.75, 0.75, 0.2812], ["As", 0.1151, 0.375, 0.2344], ["As", 0.385, 0.125, 0.2344], ["As", 0.1151, 0.875, 0.2344], ["As", 0.385, 0.625, 0.2344], ["As", 0.6151, 0.375, 0.2344], ["As", 0.885, 0.125, 0.2344], ["As", 0.6151, 0.875, 0.2344], ["As", 0.885, 0.625, 0.2344], ["Ga", 0.0, 0.25, 0.1875], ["In", 0.25, 0.0, 0.1875], ["Ga", 0.0, 0.75, 0.1875], ["In", 0.25, 0.5, 0.1875], ["Ga", 0.5, 0.25, 0.1875], ["In", 0.75, 0.0, 0.1875], ["Ga", 0.5, 0.75, 0.1875], ["In", 0.75, 0.5, 0.1875], ["As", 0.1151, 0.125, 0.1406], ["As", 0.385, 0.375, 0.1406], ["As", 0.1151, 0.625, 0.1406], ["As", 0.385, 0.875, 0.1406], ["As", 0.6151, 0.125, 0.1406], ["As", 0.885, 0.375, 0.1406], ["As", 0.6151, 0.625, 0.1406], ["As", 0.885, 0.875, 0.1406], ["Ga", 0.0032, 0.0053, 0.0924], ["In", 0.2469, 0.2506, 0.0911], ["Ga", 0.9958, 0.5044, 0.0957], ["In", 0.2519, 0.7494, 0.093], ["Ga", 0.4966, 0.0083, 0.0944], ["In", 0.7462, 0.2502, 0.0908], ["Ga", 0.4937, 0.5006, 0.0936], ["In", 0.7493, 0.7508, 0.0962], ["As", 0.109, 0.3908, 0.0468], ["As", 0.3753, 0.1113, 0.0428], ["As", 0.1238, 0.877, 0.0439], ["As", 0.3864, 0.6274, 0.0428], ["As", 0.5974, 0.3756, 0.0458], ["As", 0.888, 0.1257, 0.0441], ["As", 0.6249, 0.8873, 0.0516], ["As", 0.8762, 0.6234, 0.049], ["Ga", 0.9703, 0.2875, 0.0009], ["In", 0.2818, 0.9538, 0.9891], ["Ga", 0.9949, 0.751, 0.0055], ["In", 0.2144, 0.5411, 0.9971], ["Ga", 0.478, 0.2496, 0.9978], ["In", 0.7865, 0.9564, 1.0], ["Ga", 0.5268, 0.7552, 0.006], ["In", 0.7251, 0.5135, 0.0022], ["O", 0.4098, 0.7816, 0.6905], ["Hf", 0.8573, 0.658, 0.591], ["O", 0.8431, 0.3431, 0.667], ["O", 0.0818, 0.462, 0.5268], ["Al", 0.5387, 0.7389, 0.8339], ["Al", 0.7843, 0.1788, 0.746], ["O", 0.0813, 0.8915, 0.8902], ["O", 0.7165, 0.2562, 0.7905], ["Al", 0.0947, 0.7945, 0.8464], ["O", 0.9944, 0.0135, 0.5607], ["O", 0.3184, 0.1042, 0.5232], ["O", 0.248, 0.186, 0.768], ["O", 0.8111, 0.0643, 0.779], ["O", 0.0582, 0.6621, 0.8692], ["Hf", 0.161, 0.0662, 0.5491], ["O", 0.7376, 0.5485, 0.6266], ["O", 0.2585, 0.4712, 0.7835], ["Hf", 0.7119, 0.7859, 0.7439], ["O", 0.5848, 0.1804, 0.9653], ["O", 0.6601, 0.3519, 0.5278], ["O", 0.8289, 0.0561, 0.9454], ["O", 0.6162, 0.889, 0.6582], ["Hf", 0.0092, 0.3001, 0.687], ["Al", 0.331, 0.9231, 0.8197], ["Hf", 0.0594, 0.7208, 0.6522], ["O", 0.0187, 0.8405, 0.802], ["Hf", 0.2211, 0.2456, 0.6258], ["O", 0.5483, 0.4906, 0.585], ["Al", 0.866, 0.6052, 0.7849], ["O", 0.4753, 0.2884, 0.6707], ["O", 0.6117, 0.6837, 0.7871], ["Al", 0.6944, 0.3894, 0.8129], ["O", 0.2247, 0.2891, 0.8984], ["Hf", 0.727, 0.73, 0.9252], ["Hf", 0.4113, 0.9242, 0.7288], ["O", 0.4375, 0.837, 0.9697], ["Hf", 0.5384, 0.4263, 0.6492], ["O", 0.4279, 0.5792, 0.6553], ["O", 0.2857, 0.9798, 0.7673], ["O", 0.4201, 0.8213, 0.784], ["O", 0.726, 0.588, 0.5478], ["O", 0.2197, 0.8037, 0.6238], ["O", 0.0646, 0.0308, 0.7391], ["Hf", 0.0036, 0.8787, 0.7413], ["O", 0.6761, 0.425, 0.8661], ["Hf", 0.7708, 0.1958, 0.6356], ["O", 0.9041, 0.3418, 0.5034], ["O", 0.764, 0.804, 0.5781], ["O", 0.5671, 0.4409, 0.7916], ["O", 0.2109, 0.5035, 0.9316], ["O", 0.7964, 0.0208, 0.6164], ["O", 0.2197, 0.0891, 0.9496], ["O", 0.8495, 0.5954, 0.9293], ["Al", 0.1986, 0.9362, 0.6492], ["O", 0.8427, 0.8714, 0.7227], ["O", 0.2375, 0.8001, 0.8289], ["Al", 0.183, 0.0101, 0.8989], ["O", 0.4239, 0.9095, 0.4805], ["O", 0.0588, 0.8965, 0.6703], ["O", 0.9745, 0.8246, 0.6028], ["O", 0.6002, 0.9166, 0.7403], ["Al", 0.214, 0.3253, 0.7848], ["O", 0.0455, 0.6232, 0.5996], ["O", 0.6472, 0.8628, 0.837], ["O", 0.5973, 0.1122, 0.6161], ["O", 0.8191, 0.4673, 0.8022], ["O", 0.1417, 0.2341, 0.5648], ["O", 0.4159, 0.6288, 0.8268], ["Hf", 0.0531, 0.265, 0.8844], ["Al", 0.5349, 0.7469, 0.6572], ["O", 0.167, 0.2041, 0.6855], ["O", 0.9637, 0.4133, 0.8985], ["Al", 0.1989, 0.0847, 0.729], ["O", 0.6036, 0.6581, 0.8844], ["O", 0.2795, 0.9067, 0.9228], ["O", 0.4472, 0.0401, 0.8154], ["O", 0.2568, 0.0436, 0.85], ["Al", 0.6299, 0.0056, 0.6961], ["Al", 0.3149, 0.4039, 0.9154], ["O", 0.9204, 0.8955, 0.4907], ["O", 0.1069, 0.0888, 0.4876], ["O", 0.4374, 0.2933, 0.5433], ["Hf", 0.468, 0.1321, 0.5511], ["O", 0.6505, 0.4558, 0.697], ["Hf", 0.7937, 0.3849, 0.9168], ["Al", 0.295, 0.5369, 0.63], ["Al", 0.5228, 0.4073, 0.5385], ["Hf", 0.9678, 0.0, 0.6236], ["O", 0.5762, 0.1183, 0.4984], ["O", 0.7887, 0.605, 0.7364], ["O", 0.0728, 0.2718, 0.956], ["O", 0.0653, 0.3386, 0.6271], ["O", 0.9072, 0.2674, 0.7432], ["O", 0.5971, 0.7472, 0.5175], ["O", 0.1099, 0.3256, 0.8262], ["Al", 0.2499, 0.7599, 0.5698], ["O", 0.4317, 0.5512, 0.7377], ["O", 0.9392, 0.149, 0.6559], ["O", 0.4466, 0.8471, 0.8624], ["Hf", 0.8247, 0.5162, 0.68], ["Al", 0.1238, 0.5816, 0.5551], ["O", 0.0433, 0.0978, 0.8951], ["O", 0.4344, 0.4545, 0.8849], ["O", 0.2771, 0.9901, 0.6906], ["Hf", 0.4067, 0.4588, 0.8137], ["Hf", 0.7427, 0.4245, 0.578], ["O", 0.1038, 0.3665, 0.7455], ["O", 0.9038, 0.4773, 0.581], ["O", 0.5102, 0.0076, 0.9076], ["Al", 0.4866, 0.8445, 0.525], ["O", 0.3694, 0.762, 0.5374], ["O", 0.1862, 0.8965, 0.5462], ["Hf", 0.9286, 0.9469, 0.9109], ["O", 0.7183, 0.1289, 0.6984], ["Al", 0.5774, 0.5076, 0.8956], ["O", 0.8535, 0.9857, 0.8551], ["Al", 0.582, 0.6346, 0.5581], ["Hf", 0.663, 0.0868, 0.9244], ["Hf", 0.5936, 0.5592, 0.7431], ["O", 0.843, 0.2628, 0.5812], ["O", 0.9091, 0.8448, 0.9694], ["O", 0.7657, 0.2274, 0.901], ["O", 0.5038, 0.534, 0.5102], ["O", 0.3539, 0.2938, 0.8203], ["Hf", 0.6609, 0.9198, 0.5983], ["O", 0.2546, 0.6733, 0.7488], ["Hf", 0.7943, 0.1387, 0.8342], ["Al", 0.3487, 0.642, 0.7035], ["O", 0.9937, 0.4842, 0.6959], ["Al", 0.2187, 0.2335, 0.9521], ["O", 0.8197, 0.7434, 0.7985], ["O", 0.9199, 0.6957, 0.5313], ["O", 0.6185, 0.6936, 0.6999], ["Al", 0.4244, 0.8884, 0.9171], ["O", 0.3678, 0.1457, 0.6113], ["O", 0.5526, 0.7344, 0.602], ["O", 0.1498, 0.049, 0.6169], ["Al", 0.3317, 0.141, 0.8137], ["O", 0.8476, 0.3696, 0.9781], ["O", 0.4886, 0.0568, 0.694], ["O", 0.0501, 0.7115, 0.7186], ["O", 0.9176, 0.2588, 0.8385], ["O", 0.006, 0.5486, 0.7841], ["Al", 0.3207, 0.7121, 0.7959], ["O", 0.2579, 0.6018, 0.5821], ["O", 0.0754, 0.6463, 0.9728], ["O", 0.6869, 0.892, 0.9394], ["Al", 0.4791, 0.1522, 0.6497], ["Hf", 0.0134, 0.8375, 0.5392], ["O", 0.1457, 0.7087, 0.5263], ["O", 0.8945, 0.6683, 0.656], ["Hf", 0.121, 0.5552, 0.736], ["O", 0.3015, 0.3912, 0.6266], ["O", 0.6494, 0.6779, 0.9807], ["O", 0.5264, 0.9548, 0.5597], ["O", 0.2147, 0.5931, 0.6752], ["Al", 0.8002, 0.8503, 0.8373], ["O", 0.3469, 0.3165, 0.9644], ["Hf", 0.02, 0.5738, 0.9172], ["O", 0.6498, 0.4641, 0.9423], ["O", 0.6583, 0.3273, 0.6214], ["Hf", 0.9677, 0.3669, 0.7905], ["Al", 0.5468, 0.9789, 0.8514], ["O", 0.6455, 0.0917, 0.8586], ["Hf", 0.9938, 0.3383, 0.5657], ["O", 0.8507, 0.7969, 0.8864]]}, "structure_after_r2scan": {"lattice_angstrom": [[11.782, 0.0, 0.0], [0.0, 11.782, 0.0], [0.0, 0.0, 31.42]], "sites_fractional": [["Ga", 0.9924, 0.0023, 0.4582], ["In", 0.2422, 0.1944, 0.4682], ["Ga", 0.9921, 0.4557, 0.475], ["In", 0.2724, 0.7828, 0.4777], ["Ga", 0.5175, 0.0078, 0.4569], ["In", 0.75, 0.2698, 0.4782], ["Ga", 0.4968, 0.5152, 0.4483], ["In", 0.7647, 0.735, 0.4984], ["As", 0.1255, 0.3589, 0.4264], ["As", 0.3918, 0.1252, 0.4145], ["As", 0.1212, 0.8694, 0.4219], ["As", 0.3727, 0.6488, 0.4179], ["As", 0.6197, 0.3714, 0.419], ["As", 0.8697, 0.1374, 0.4233], ["As", 0.6437, 0.8621, 0.4262], ["As", 0.8844, 0.617, 0.4345], ["Ga", 0.9998, 0.2504, 0.3763], ["In", 0.2485, 0.9959, 0.3733], ["Ga", 0.9975, 0.7412, 0.3792], ["In", 0.2472, 0.4975, 0.3765], ["Ga", 0.5027, 0.2544, 0.3715], ["In", 0.7497, 0.9984, 0.3756], ["Ga", 0.5128, 0.7627, 0.3757], ["In", 0.7589, 0.5084, 0.3767], ["As", 0.1151, 0.125, 0.3281], ["As", 0.385, 0.375, 0.3281], ["As", 0.1151, 0.625, 0.3281], ["As", 0.385, 0.875, 0.3281], ["As", 0.6151, 0.125, 0.3281], ["As", 0.885, 0.375, 0.3281], ["As", 0.6151, 0.625, 0.3281], ["As", 0.885, 0.875, 0.3281], ["Ga", 0.0, 0.0, 0.2812], ["In", 0.25, 0.25, 0.2812], ["Ga", 0.0, 0.5, 0.2812], ["In", 0.25, 0.75, 0.2812], ["Ga", 0.5, 0.0, 0.2812], ["In", 0.75, 0.25, 0.2812], ["Ga", 0.5, 0.5, 0.2812], ["In", 0.75, 0.75, 0.2812], ["As", 0.1151, 0.375, 0.2344], ["As", 0.385, 0.125, 0.2344], ["As", 0.1151, 0.875, 0.2344], ["As", 0.385, 0.625, 0.2344], ["As", 0.6151, 0.375, 0.2344], ["As", 0.885, 0.125, 0.2344], ["As", 0.6151, 0.875, 0.2344], ["As", 0.885, 0.625, 0.2344], ["Ga", 0.0, 0.25, 0.1875], ["In", 0.25, 0.0, 0.1875], ["Ga", 0.0, 0.75, 0.1875], ["In", 0.25, 0.5, 0.1875], ["Ga", 0.5, 0.25, 0.1875], ["In", 0.75, 0.0, 0.1875], ["Ga", 0.5, 0.75, 0.1875], ["In", 0.75, 0.5, 0.1875], ["As", 0.1151, 0.125, 0.1406], ["As", 0.385, 0.375, 0.1406], ["As", 0.1151, 0.625, 0.1406], ["As", 0.385, 0.875, 0.1406], ["As", 0.6151, 0.125, 0.1406], ["As", 0.885, 0.375, 0.1406], ["As", 0.6151, 0.625, 0.1406], ["As", 0.885, 0.875, 0.1406], ["Ga", 0.0022, 0.0053, 0.0914], ["In", 0.2471, 0.25, 0.0909], ["Ga", 0.9987, 0.5035, 0.095], ["In", 0.2564, 0.744, 0.0924], ["Ga", 0.4944, 0.0096, 0.095], ["In", 0.75, 0.244, 0.0911], ["Ga", 0.4878, 0.5054, 0.0924], ["In", 0.7546, 0.7444, 0.096], ["As", 0.1092, 0.3878, 0.0453], ["As", 0.3751, 0.1098, 0.0418], ["As", 0.1264, 0.8755, 0.0455], ["As", 0.3934, 0.6346, 0.0402], ["As", 0.5889, 0.3634, 0.0496], ["As", 0.8844, 0.1207, 0.0408], ["As", 0.6279, 0.8894, 0.0561], ["As", 0.8794, 0.6182, 0.047], ["Ga", 0.9673, 0.2849, 0.0005], ["In", 0.2808, 0.9496, 0.9893], ["Ga", 0.0007, 0.7509, 0.0054], ["In", 0.2195, 0.5415, 0.9982], ["Ga", 0.469, 0.2552, 0.9973], ["In", 0.7766, 0.9452, 0.9985], ["Ga", 0.5586, 0.7781, 0.9986], ["In", 0.7215, 0.4921, 0.0081], ["O", 0.4124, 0.776, 0.6921], ["Hf", 0.8578, 0.6543, 0.5909], ["O", 0.8383, 0.3426, 0.6651], ["O", 0.0821, 0.4602, 0.5273], ["Al", 0.5312, 0.7335, 0.835], ["Al", 0.782, 0.177, 0.7447], ["O", 0.0796, 0.8858, 0.8909], ["O", 0.7184, 0.2457, 0.7905], ["Al", 0.0968, 0.7914, 0.847], ["O", 0.9886, 0.0122, 0.5605], ["O", 0.3146, 0.1017, 0.5242], ["O", 0.2445, 0.1818, 0.7688], ["O", 0.8152, 0.0571, 0.7743], ["O", 0.0647, 0.6578, 0.869], ["Hf", 0.1575, 0.0628, 0.5494], ["O", 0.7376, 0.5473, 0.6257], ["O", 0.2522, 0.4694, 0.7795], ["Hf", 0.6991, 0.7901, 0.7541], ["O", 0.573, 0.2192, 0.9571], ["O", 0.6605, 0.3542, 0.5262], ["O", 0.793, 0.0337, 0.9402], ["O", 0.622, 0.8905, 0.6599], ["Hf", 0.0057, 0.2982, 0.6863], ["Al", 0.3325, 0.9246, 0.8223], ["Hf", 0.0535, 0.7199, 0.6533], ["O", 0.0203, 0.8284, 0.802], ["Hf", 0.2179, 0.2414, 0.6263], ["O", 0.5454, 0.4919, 0.5828], ["Al", 0.8613, 0.592, 0.7881], ["O", 0.4731, 0.2786, 0.6716], ["O", 0.6063, 0.6709, 0.7903], ["Al", 0.6919, 0.3758, 0.8143], ["O", 0.2225, 0.28, 0.8981], ["Hf", 0.7187, 0.6833, 0.9302], ["Hf", 0.4081, 0.9206, 0.7299], ["O", 0.4355, 0.8402, 0.9709], ["Hf", 0.5265, 0.4168, 0.6471], ["O", 0.4238, 0.5693, 0.6576], ["O", 0.2867, 0.9769, 0.7691], ["O", 0.4222, 0.8188, 0.786], ["O", 0.7259, 0.5867, 0.5479], ["O", 0.2126, 0.8014, 0.6258], ["O", 0.0618, 0.0242, 0.7412], ["Hf", 0.9983, 0.8721, 0.743], ["O", 0.6666, 0.4074, 0.8673], ["Hf", 0.7662, 0.1945, 0.6342], ["O", 0.9048, 0.3449, 0.5026], ["O", 0.7622, 0.8059, 0.5712], ["O", 0.5693, 0.4326, 0.7906], ["O", 0.2072, 0.4969, 0.9308], ["O", 0.7906, 0.0197, 0.6153], ["O", 0.2109, 0.0858, 0.9515], ["O", 0.8629, 0.5786, 0.9276], ["Al", 0.1907, 0.9347, 0.6506], ["O", 0.8347, 0.8556, 0.7287], ["O", 0.2391, 0.8022, 0.8304], ["Al", 0.1794, 0.0079, 0.9], ["O", 0.4173, 0.8991, 0.4799], ["O", 0.05, 0.8953, 0.671], ["O", 0.9662, 0.8218, 0.6032], ["O", 0.5935, 0.9214, 0.7428], ["Al", 0.2124, 0.3225, 0.7841], ["O", 0.0422, 0.6221, 0.6004], ["O", 0.6458, 0.8595, 0.8314], ["O", 0.5871, 0.1078, 0.6135], ["O", 0.8198, 0.4539, 0.8075], ["O", 0.1392, 0.2311, 0.5652], ["O", 0.4065, 0.6259, 0.8277], ["Hf", 0.051, 0.2574, 0.8833], ["Al", 0.5442, 0.753, 0.6622], ["O", 0.1623, 0.2004, 0.6856], ["O", 0.9697, 0.4088, 0.8945], ["Al", 0.1953, 0.0785, 0.7312], ["O", 0.596, 0.6488, 0.8827], ["O", 0.2856, 0.9123, 0.9215], ["O", 0.4454, 0.0418, 0.819], ["O", 0.2517, 0.0457, 0.8508], ["Al", 0.627, 0.0047, 0.6979], ["Al", 0.3114, 0.3966, 0.9143], ["O", 0.9193, 0.893, 0.4906], ["O", 0.1039, 0.0872, 0.4881], ["O", 0.4432, 0.2857, 0.5487], ["Hf", 0.4681, 0.1239, 0.5522], ["O", 0.6403, 0.4566, 0.693], ["Hf", 0.8025, 0.3974, 0.9157], ["Al", 0.291, 0.5312, 0.6316], ["Al", 0.5198, 0.4024, 0.5369], ["Hf", 0.9618, 0.9979, 0.6231], ["O", 0.5649, 0.1088, 0.4994], ["O", 0.7848, 0.5845, 0.7396], ["O", 0.0661, 0.2708, 0.9544], ["O", 0.0641, 0.3389, 0.6269], ["O", 0.9017, 0.268, 0.7412], ["O", 0.5865, 0.7338, 0.5189], ["O", 0.1117, 0.3271, 0.8262], ["Al", 0.2442, 0.7578, 0.5718], ["O", 0.4314, 0.5468, 0.7417], ["O", 0.9335, 0.1478, 0.6551], ["O", 0.4512, 0.8489, 0.8639], ["Hf", 0.8212, 0.5134, 0.6799], ["Al", 0.1212, 0.5797, 0.5561], ["O", 0.0345, 0.0898, 0.8975], ["O", 0.429, 0.448, 0.8842], ["O", 0.2708, 0.9844, 0.6923], ["Hf", 0.4043, 0.4617, 0.8077], ["Hf", 0.7408, 0.422, 0.5776], ["O", 0.0998, 0.3602, 0.7449], ["O", 0.9023, 0.4757, 0.5803], ["O", 0.5312, 0.0036, 0.909], ["Al", 0.4804, 0.8364, 0.5246], ["O", 0.3635, 0.7592, 0.54], ["O", 0.1796, 0.8935, 0.549], ["Hf", 0.9264, 0.9397, 0.9123], ["O", 0.713, 0.1286, 0.6975], ["Al", 0.57, 0.4978, 0.8935], ["O", 0.8571, 0.9659, 0.8529], ["Al", 0.5865, 0.6355, 0.5634], ["Hf", 0.6607, 0.124, 0.9195], ["Hf", 0.5978, 0.5522, 0.743], ["O", 0.8408, 0.2612, 0.5801], ["O", 0.9249, 0.8602, 0.9719], ["O", 0.7851, 0.2339, 0.8985], ["O", 0.4839, 0.5125, 0.5042], ["O", 0.3518, 0.2969, 0.8178], ["Hf", 0.6581, 0.9138, 0.598], ["O", 0.2536, 0.6743, 0.7491], ["Hf", 0.8067, 0.1197, 0.8306], ["Al", 0.3488, 0.6358, 0.7051], ["O", 0.9911, 0.4817, 0.6954], ["Al", 0.2114, 0.2304, 0.9528], ["O", 0.8162, 0.7264, 0.8053], ["O", 0.9214, 0.6898, 0.5312], ["O", 0.6217, 0.6982, 0.7057], ["Al", 0.4314, 0.8928, 0.9183], ["O", 0.3575, 0.1362, 0.6132], ["O", 0.5638, 0.7338, 0.6073], ["O", 0.1427, 0.0461, 0.6176], ["Al", 0.3293, 0.1422, 0.8151], ["O", 0.8426, 0.3658, 0.9769], ["O", 0.484, 0.0493, 0.6932], ["O", 0.0493, 0.7092, 0.7189], ["O", 0.9296, 0.2366, 0.834], ["O", 0.0021, 0.5413, 0.784], ["Al", 0.3172, 0.7138, 0.7964], ["O", 0.2529, 0.5989, 0.5845], ["O", 0.0803, 0.6466, 0.972], ["O", 0.6701, 0.8327, 0.9562], ["Al", 0.4724, 0.1444, 0.6494], ["Hf", 0.0088, 0.8351, 0.5395], ["O", 0.1431, 0.706, 0.527], ["O", 0.8898, 0.6662, 0.6566], ["Hf", 0.1186, 0.5508, 0.7365], ["O", 0.3055, 0.3857, 0.6273], ["O", 0.6479, 0.648, 0.9894], ["O", 0.5245, 0.9439, 0.5597], ["O", 0.2132, 0.5851, 0.677], ["Al", 0.7921, 0.8313, 0.8438], ["O", 0.3375, 0.3162, 0.965], ["Hf", 0.0381, 0.5649, 0.9166], ["O", 0.6616, 0.4893, 0.9385], ["O", 0.6523, 0.324, 0.6197], ["Hf", 0.9679, 0.3595, 0.7904], ["Al", 0.553, 0.9779, 0.8513], ["O", 0.6518, 0.0933, 0.855], ["Hf", 0.9926, 0.3367, 0.5653], ["O", 0.8273, 0.7917, 0.8957]]}, "definitions": "The barrier for holes is the channel's valence edge less the insulator's, and that for electrons is the insulator's conduction edge less the channel's. By our own rule, the glass's valence edge passes over one filled level for every 20 anions, which in oxides usually puts it 0.2 to 0.7 eV under the highest, and with nitrogen can put it further. Its conduction edge passes over up to as many empty levels that are spread over fewer than ten atoms.", "run_times": ["r²SCAN and HSE06 on the channel's crystal in our DFT code (8 atoms): 279 s on 16 vCPUs (AMD EPYC).", "melt, quench and vibrations of the glass with PET-MAD, 6 runs (110 atoms): 1,183 to 3,055 s each on 4 vCPUs (AMD EPYC, Intel Xeon).", "r²SCAN relaxation of the glass in our DFT code, 6 runs (110 atoms): 103 to 421 s each on 16 vCPUs (AMD EPYC, Intel Xeon).", "levels of the glass in our DFT code, once with HSE06 and twice with dielectric-dependent PBE0, 6 runs (110 atoms): 289 to 497 s each on 16 vCPUs (AMD EPYC).", "melt and quench of the insulator on the channel with PET-MAD, 10 runs (254 atoms): 557 to 2,826 s each on 16 vCPUs (AMD EPYC, Intel Xeon).", "r²SCAN relaxation of the stack in our DFT code, 10 runs (254 atoms): 331 to 510 s each on 16 vCPUs (AMD EPYC, Intel Xeon)."]}